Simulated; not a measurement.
{"formula": "PdSe2Br6", "space_group": "P-1", "property": "Bader charges", "method": {"name": "r²SCAN+rVV10, with Bader's analysis of the density", "program": "our DFT code", "known_error": "In our tests on over 100 crystals, our DFT code's and VASP's mean charges of an element differed by 0.01 e in the median, and by about 0.3 e at most, in perchlorates, where our DFT code's match a calculation with all the electrons."}, "notes": ["Sites are numbered by element in the order of the structure's list, and are given only where an element's atoms differ by 0.05 e or more.", "A Bader charge is not an oxidation state: in a salt it's usually smaller, and in an alloy it also counts how the atoms share the space.", "Our own script averages the atoms' charges, and gives any maximum of the density on a bond between two like atoms of a non-metal or metalloid to those atoms."], "caution": "The crystal's structure or ground state is in some doubt; see the notes after the results.", "values": {"mean_charges_e": {"Pd": 0.35, "Se": 0.49, "Br": -0.22}, "charges_of_unlike_sites_e": {"Br1": -0.16, "Br2": -0.15, "Br3": -0.36}, "mean_basin_volumes_Å3": {"Pd": 19.4, "Se": 22.0, "Br": 34.5}}, "structure": {"cell": {"a": 4.415, "b": 7.297, "c": 8.862, "alpha": 105.31, "beta": 98.14, "gamma": 93.31}, "sites": [["Pd", "1a", 0, 0, 0], ["Se", "2i", 0.339, 0.2281, 0.2129], ["Br", "2i", 0.0838, 0.5031, 0.2107], ["Br", "2i", 0.249, 0.191, 0.4569], ["Br", "2i", 0.3176, 0.146, 0.8478]], "relaxed_in": "r²SCAN+rVV10", "starting_structure": "a calculated one from the Materials Project"}, "ground_state": {"method": "r²SCAN+rVV10", "program": "our DFT code", "energy_above_hull_meV_per_atom": 4, "magnetic_order": "none"}, "notes_on_the_results": {"notes": ["The remaining notes are on the crystal's structure and ground state.", "In our tests on crystals of molecules, so narrow a gap in r²SCAN+rVV10 was typically 25 to 40% narrower than HSE06's."]}, "run_times": {"this_property": ["Our DFT code, r²SCAN+rVV10 single point with Bader charges (9 atoms, 160 k-points): 12 s on 16 vCPUs (AMD EPYC)."]}}